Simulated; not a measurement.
{"formula": "CdZn4S5", "space_group": "P3m1", "property": "point defect", "of": {"defect": "In on Cd's site", "site": ["Cd", "1a", 0, 0, 0]}, "method": {"name": "r²SCAN supercell at one k-point, searched from several starting structures in PBEsol, corrected for its size, and set against HSE06's band edges", "program": "VASP 6.6.1, with our DFT code for the band edges and the permittivity, and pydefect 0.10.1 for the correction"}, "notes": ["Charges from +1 to −1 were calculated, in a supercell of 180 atoms whose images lie 11.6 Å apart. There, at one mean-value k-point, away from Γ, VASP relaxed twelve defect structures with PBEsol, and then, with r²SCAN, the best at each charge that the defect held. A relaxation stops, often at its first step in the second functional, once it is predicted to gain under 4 meV more in the first or 8 meV in the second, and that gain is counted. One that runs out of steps may have up to 50 meV left. The size correction (after Kumagai and Oba) uses a static permittivity of 8.5 to 8.8 by axis. Of two sites it is on the one that is lowest at a charge of +1, by 0.17 eV in PBEsol. Its other charges were started only there, and on another site its levels may differ.", "The remaining notes are on the crystal's structure and ground state.", "The gap in r²SCAN is typically 20 to 30% too narrow, by our tests."], "caution": "Some of these results are doubtful; see the notes after them.", "values": {"host_band_gap_eV": 2.56, "stable_charges": [1, 0], "further_charges_may_be_stable": true, "transition_levels": [{"charges": "+1/0", "above_valence_band_eV": null, "below_conduction_band_eV": null}], "formation_energy_with_fermi_level_at_valence_band_top_eV": {"+1": -1.56, "0": null, "-1": 3.52}, "formation_energy_with_fermi_level_in_mid_gap_eV": -0.28, "growth_for_these_energies": {"favours_the_defect": "most", "chemical_potentials_from_elements_at_0_K_eV": {"In": 0.0, "Cd": -0.21}, "in_equilibrium_with": ["the phases into which the crystal would decompose, in its place", "solid CdS from the Materials Project", "solid InS from the Materials Project"]}, "unpaired_electrons": {"+1": 0, "0": 1}}, "structure": {"cell": {"a": 3.864, "c": 31.972}, "sites": [["Cd", "1a", 0, 0, 0], ["Cd", "1a", 0, 0, 0.2094], ["Zn", "1a", 0, 0, 0.4092], ["Zn", "1a", 0, 0, 0.6029], ["Zn", "1a", 0, 0, 0.7966], ["Zn", "1b", "1/3", "2/3", 0.1027], ["Zn", "1b", "1/3", "2/3", 0.3123], ["Zn", "1b", "1/3", "2/3", 0.506], ["Zn", "1b", "1/3", "2/3", 0.6998], ["Zn", "1b", "1/3", "2/3", 0.8932], ["S", "1a", 0, 0, 0.0791], ["S", "1a", 0, 0, 0.2885], ["S", "1a", 0, 0, 0.4822], ["S", "1a", 0, 0, 0.676], ["S", "1a", 0, 0, 0.8697], ["S", "1b", "1/3", "2/3", 0.1754], ["S", "1b", "1/3", "2/3", 0.3854], ["S", "1b", "1/3", "2/3", 0.5791], ["S", "1b", "1/3", "2/3", 0.7728], ["S", "1b", "1/3", "2/3", 0.9659]], "relaxed_in": "r²SCAN", "starting_structure": "a calculated one from the Materials Project"}, "ground_state": {"method": "r²SCAN", "program": "our DFT code", "energy_above_hull_meV_per_atom": 23, "magnetic_order": "none"}, "notes_on_the_results": {"notes": ["Aligned by the mean electrostatic potential, HSE06's valence-band top lies 0.41 eV below r²SCAN's, and its conduction-band bottom 0.21 eV above r²SCAN's, whose gap is 1.95 eV with the supercell's settings. Unless it is said below, a deep level stays put while those edges move, so its depth changes by that edge's shift.", "It isn't known whether the defect can turn negative.", "At a charge of +1, it has 4 S at 2.44 to 2.51 Å, where Cd had 4 S at 2.48 to 2.53 Å. At a charge of 0 the defect has the localised electron. 38% of its orbital is on one In, with 45% in all on four S nearby. The In's 4 bonds to S, of 2.44 to 2.51 Å, lengthen by between 0.10 and 0.24 Å.", "At a charge of −1 it or the atoms near it can rearrange, but the best such structure that was found misses being stable by 0.18 eV where it comes nearest: it has 4 S at 2.63 to 2.84 Å and 2 Cd at 3.20 Å, where Cd had 4 S at 2.48 to 2.53 Å, and lies 0.8 Å off the site.", "These energies put the crystal 23 meV per atom above its competing phases of other formulas, which is within the functional's error, so it is taken as level with them, which narrows the chemical potentials' range or fixes them.", "The following capture's numbers are only for information, and aren't settled, since the energy of one of its two charges isn't. At a charge of 0 the defect can capture a hole from the valence-band top, which frees 2.34 eV. The atoms then move, by 3.8 amu^½ Å in mass-weighted distance, and give 0.70 eV to phonons, so the emission peaks at 1.64 eV. Of that relaxation, 0.04 eV is the correction for the cell's size, mostly for the ions' polarisation beyond it. The motion and its forces are only those within the cell. By the forces that set off that motion, the phonons' mean energy is 32 meV, and so the Huang–Rhys factor is 22. That makes the band 0.35 eV wide at half its height in the cold, and 0.48 eV at 300 K. The two states' parabolas cross 0.95 eV up, which is the classical barrier to capture without light. Any error in HSE06's gap passes into these energies.", "At a charge of 0 the electron is loosely trapped. In our tests such ones came out up to 1.1 eV deeper than in HSE06, so that charge's energy and levels aren't settled.", "These numbers aren't settled, and are only for information. With the Fermi level at the valence-band top, the formation energy came out at 0.77 eV at a charge of 0. A localised carrier's energy is from an orbital of the distorted cell without it, and moves with its band edge from r²SCAN to HSE06. Counted from the valence-band top, the runs put the level (+1/0) at 2.34 eV.", "With the Fermi level less than 1.56 eV above the valence-band top its energy is below zero, so it would form until it had pushed the Fermi level back.", "Only the nearest neighbours are listed, so longer bonds may be left out. HSE06 often makes so wide a gap too narrow, by a few tenths of an eV or, in the widest, by over 2 eV, so levels may lie further from one edge or both than is given, and one just inside the true gap may be missed. The edges' error also passes into the formation energies of charged states, and of those with a shallow or localised carrier."], "on_the_method": {"known_error": "Twenty donors' levels were 0.15 eV from measured ones on average, but the seven deeper than 0.1 eV were 0.4 off and the worst 1.4; formation energies were 0.5 eV off for Schottky and Frenkel pairs, nearly all in halides, and a like calculation of neutral oxygen vacancies was 0.8 eV off."}}, "run_times": {"this_property": ["Our DFT code, r²SCAN single point (20 atoms, 36 k-points): 11 s on 4 vCPUs (Intel Xeon 6975P-C).", "Our DFT code, HSE06 single point (20 atoms, 36 k-points): 73 s on 16 vCPUs (AMD EPYC).", "Our DFT code, r²SCAN single point with band energies (20 atoms, 64 k-points, bands at 4 k-points): 19 s on 4 vCPUs (AMD EPYC).", "Our DFT code, r²SCAN DFPT Γ-point phonons, permittivity and Born charges with their ground state (20 atoms, 49 k-points, further k-points of its own for the field's response): 2.2 min on 16 vCPUs (AMD EPYC).", "pydefect, finite-size charge corrections, 19 runs: 3 to 18 s each on 4 vCPUs, summing to 96 s.", "Its runs, timed or not, include those on the perfect crystal, and any on an element, but not those behind its hull of competing phases."]}}